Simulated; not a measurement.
{"series": "Wet etching by NH₃, with 3 further water molecules: Si–OSiH₃, with F or OSiH₃ on the centre", "what_changes": "the number of OSiH₃ groups on the centre", "about": "These values are gathered from the members' own records, and the series may have further members that aren't given here. A pair of members is compared in the methods that have both. The methods disagree on it if two put it in opposite orders, each by more than any stated margin, and it's otherwise too close to tell if one is within that margin. Signs are counted likewise. A percentage is null where the mean size is within the margin. Agreement between methods doesn't show that they're right.", "quantities": [{"quantity": "the free-energy barrier at 25 °C, in kJ/mol, as the largest rise from the separate reactants, their complex or an intermediate", "methods_and_checks": ["Each cluster is a free molecule, whose name gives the bond that breaks after a dash, or as atoms 1 and 2 of its SMILES, and one step's rate isn't a film's etch rate. The functionals' values are def2-TZVPD single points by PySCF 2.15.1, in SMD water unless another continuum is named, on B3LYP-D4's structures, which a learned potential proposed, and with B3LYP-D4's vibrations. Any CCSD(T) is Psi4 1.11's DLPNO, with MP2's correction to the basis limit and ωB97M-V's solvation. The separate reactants are the cluster alone, and the etchant with its waters, each at 1 mol/L but for water, which is pure. Every method's barrier is along the path whose top is the lowest found by ωB97M-V, though it may start from a minimum beside that path, and every method's highest free energy is on that same path, which needn't be the lowest by the other methods. These calculations missed their check against measurements. ωB97M-V's barriers are 13 kJ/mol (17%) off on average for molecules in water, and order 49 of 53 clearly different pairs rightly, but its differences are about as far off as the measured ones are large. Against films' etch rates it's 27 kJ/mol (30%) off for Si, Ge and their compounds, and 44 (54%) too low for metals' oxides. It orders only 24 of 35 clear pairs of films rightly, and wrongly makes nitride faster than silica in dilute HF, and Ge slower than Si in H₂O₂."], "members": [{"member": "SiF₃–OSiH₃", "note": "Associative. Its record lists a doubt.", "ωB97M-V": 35.2, "PBE0-D3(BJ)": 42.6, "r²SCAN-D4": 36.5, "LC-ωPBE-D3(BJ)": 37.0, "CCSD(T)": 43.8, "ωB97M-V in C-PCM": 37.2}, {"member": "Si(OSiH₃)F₂–OSiH₃", "note": "Associative.", "ωB97M-V": 65.1, "PBE0-D3(BJ)": 63.7, "r²SCAN-D4": 68.9, "LC-ωPBE-D3(BJ)": 64.8, "ωB97M-V in C-PCM": 71.6}, {"member": "Si(OSiH₃)₂F–OSiH₃", "note": "Associative. Its record lists a doubt.", "ωB97M-V": 78.5, "PBE0-D3(BJ)": 78.5, "r²SCAN-D4": 67.0, "LC-ωPBE-D3(BJ)": 73.0, "ωB97M-V in C-PCM": 86.0}], "agreement": {"margin": 4.0, "all methods": {"on_each_member's_sign": {"agree": 3, "disagree": 0}, "on_each_pair's_order": {"agree": 2, "disagree": 0, "too_close_to_tell": 1}}, "PBE0-D3(BJ) against ωB97M-V": {"on_each_member's_sign": {"agree": 3, "disagree": 0}, "on_each_pair's_order": {"agree": 3, "disagree": 0}, "mean_difference": 2.0, "mean_absolute_difference_as_percent_of_the_mean_size": 4.9, "mean_absolute_difference_in_changes_between_members_as_percent_of_their_mean_size": 20.3}, "r²SCAN-D4 against ωB97M-V": {"on_each_member's_sign": {"agree": 3, "disagree": 0}, "on_each_pair's_order": {"agree": 2, "disagree": 0, "too_close_to_tell": 1}, "mean_difference": -2.13, "mean_absolute_difference_as_percent_of_the_mean_size": 9.3, "mean_absolute_difference_in_changes_between_members_as_percent_of_their_mean_size": 35.3}, "LC-ωPBE-D3(BJ) against ωB97M-V": {"on_each_member's_sign": {"agree": 3, "disagree": 0}, "on_each_pair's_order": {"agree": 3, "disagree": 0}, "mean_difference": -1.33, "mean_absolute_difference_as_percent_of_the_mean_size": 4.3, "mean_absolute_difference_in_changes_between_members_as_percent_of_their_mean_size": 16.9}, "ωB97M-V in C-PCM against ωB97M-V": {"on_each_member's_sign": {"agree": 3, "disagree": 0}, "on_each_pair's_order": {"agree": 3, "disagree": 0}, "mean_difference": 5.33, "mean_absolute_difference_as_percent_of_the_mean_size": 8.9, "mean_absolute_difference_in_changes_between_members_as_percent_of_their_mean_size": 12.7}}}, {"quantity": "the path's highest free energy above the separate reactants at 25 °C, in kJ/mol", "methods_and_checks": ["Each cluster is a free molecule, whose name gives the bond that breaks after a dash, or as atoms 1 and 2 of its SMILES, and one step's rate isn't a film's etch rate. The functionals' values are def2-TZVPD single points by PySCF 2.15.1, in SMD water unless another continuum is named, on B3LYP-D4's structures, which a learned potential proposed, and with B3LYP-D4's vibrations. Any CCSD(T) is Psi4 1.11's DLPNO, with MP2's correction to the basis limit and ωB97M-V's solvation. The separate reactants are the cluster alone, and the etchant with its waters, each at 1 mol/L but for water, which is pure. Every method's barrier is along the path whose top is the lowest found by ωB97M-V, though it may start from a minimum beside that path, and every method's highest free energy is on that same path, which needn't be the lowest by the other methods. These calculations missed their check against measurements. ωB97M-V's barriers are 13 kJ/mol (17%) off on average for molecules in water, and order 49 of 53 clearly different pairs rightly, but its differences are about as far off as the measured ones are large. Against films' etch rates it's 27 kJ/mol (30%) off for Si, Ge and their compounds, and 44 (54%) too low for metals' oxides. It orders only 24 of 35 clear pairs of films rightly, and wrongly makes nitride faster than silica in dilute HF, and Ge slower than Si in H₂O₂."], "members": [{"member": "SiF₃–OSiH₃", "ωB97M-V": 33.9, "PBE0-D3(BJ)": 42.6, "r²SCAN-D4": 35.0, "LC-ωPBE-D3(BJ)": 36.6, "CCSD(T)": 43.8, "ωB97M-V in C-PCM": 37.2}, {"member": "Si(OSiH₃)F₂–OSiH₃", "ωB97M-V": 49.2, "PBE0-D3(BJ)": 52.1, "r²SCAN-D4": 48.8, "LC-ωPBE-D3(BJ)": 49.4, "ωB97M-V in C-PCM": 57.7}, {"member": "Si(OSiH₃)₂F–OSiH₃", "ωB97M-V": 78.5, "PBE0-D3(BJ)": 78.5, "r²SCAN-D4": 67.0, "LC-ωPBE-D3(BJ)": 73.0, "ωB97M-V in C-PCM": 86.0}], "agreement": {"margin": 4.0, "all methods": {"on_each_member's_sign": {"agree": 3, "disagree": 0}, "on_each_pair's_order": {"agree": 3, "disagree": 0}}, "PBE0-D3(BJ) against ωB97M-V": {"on_each_member's_sign": {"agree": 3, "disagree": 0}, "on_each_pair's_order": {"agree": 3, "disagree": 0}, "mean_difference": 3.87, "mean_absolute_difference_as_percent_of_the_mean_size": 7.2, "mean_absolute_difference_in_changes_between_members_as_percent_of_their_mean_size": 19.5}, "r²SCAN-D4 against ωB97M-V": {"on_each_member's_sign": {"agree": 3, "disagree": 0}, "on_each_pair's_order": {"agree": 3, "disagree": 0}, "mean_difference": -3.6, "mean_absolute_difference_as_percent_of_the_mean_size": 8.0, "mean_absolute_difference_in_changes_between_members_as_percent_of_their_mean_size": 28.3}, "LC-ωPBE-D3(BJ) against ωB97M-V": {"on_each_member's_sign": {"agree": 3, "disagree": 0}, "on_each_pair's_order": {"agree": 3, "disagree": 0}, "mean_difference": -0.867, "mean_absolute_difference_as_percent_of_the_mean_size": 5.2, "mean_absolute_difference_in_changes_between_members_as_percent_of_their_mean_size": 18.4}, "ωB97M-V in C-PCM against ωB97M-V": {"on_each_member's_sign": {"agree": 3, "disagree": 0}, "on_each_pair's_order": {"agree": 3, "disagree": 0}, "mean_difference": 6.43, "mean_absolute_difference_as_percent_of_the_mean_size": 11.9, "mean_absolute_difference_in_changes_between_members_as_percent_of_their_mean_size": 11.7}}}, {"quantity": "the free energy of the whole reaction with the neutral reagent, between separate molecules with no explicit water at 25 °C, in kJ/mol", "methods_and_checks": ["Each cluster is a free molecule, whose name gives the bond that breaks after a dash, or as atoms 1 and 2 of its SMILES, and one step's rate isn't a film's etch rate. The functionals' values are def2-TZVPD single points by PySCF 2.15.1, in SMD water unless another continuum is named, on B3LYP-D4's structures, which a learned potential proposed, and with B3LYP-D4's vibrations. Any CCSD(T) is Psi4 1.11's DLPNO, with MP2's correction to the basis limit and ωB97M-V's solvation. The separate reactants are the cluster alone, and the etchant with its waters, each at 1 mol/L but for water, which is pure.", "Against eight measured equilibria, ωB97M-V's net reactions are 28 kJ/mol (109%) too favourable for the four in which HF replaces a borate's OH, and 6 (47%) off on average for the rest."], "members": [{"member": "SiF₃–OSiH₃", "ωB97M-V": 32.6, "PBE0-D3(BJ)": 31.0, "r²SCAN-D4": 34.7, "LC-ωPBE-D3(BJ)": 30.8, "CCSD(T)": 37.2, "ωB97M-V in C-PCM": 39.7}, {"member": "Si(OSiH₃)F₂–OSiH₃", "ωB97M-V": 40.4, "PBE0-D3(BJ)": 39.3, "r²SCAN-D4": 42.3, "LC-ωPBE-D3(BJ)": 39.4, "CCSD(T)": 44.4, "ωB97M-V in C-PCM": 47.1}, {"member": "Si(OSiH₃)₂F–OSiH₃", "ωB97M-V": 43.3, "PBE0-D3(BJ)": 41.8, "r²SCAN-D4": 45.3, "LC-ωPBE-D3(BJ)": 42.5, "CCSD(T)": 46.7, "ωB97M-V in C-PCM": 50.0}], "agreement": {"margin": 4.0, "all methods": {"on_each_member's_sign": {"agree": 3, "disagree": 0}, "on_each_pair's_order": {"agree": 2, "disagree": 0, "too_close_to_tell": 1}}, "PBE0-D3(BJ) against ωB97M-V": {"on_each_member's_sign": {"agree": 3, "disagree": 0}, "on_each_pair's_order": {"agree": 2, "disagree": 0, "too_close_to_tell": 1}, "mean_difference": -1.4, "mean_absolute_difference_as_percent_of_the_mean_size": 3.6, "mean_absolute_difference_in_changes_between_members_as_percent_of_their_mean_size": 4.7}, "r²SCAN-D4 against ωB97M-V": {"on_each_member's_sign": {"agree": 3, "disagree": 0}, "on_each_pair's_order": {"agree": 2, "disagree": 0, "too_close_to_tell": 1}, "mean_difference": 2.0, "mean_absolute_difference_as_percent_of_the_mean_size": 5.2, "mean_absolute_difference_in_changes_between_members_as_percent_of_their_mean_size": 1.9}, "LC-ωPBE-D3(BJ) against ωB97M-V": {"on_each_member's_sign": {"agree": 3, "disagree": 0}, "on_each_pair's_order": {"agree": 2, "disagree": 0, "too_close_to_tell": 1}, "mean_difference": -1.2, "mean_absolute_difference_as_percent_of_the_mean_size": 3.1, "mean_absolute_difference_in_changes_between_members_as_percent_of_their_mean_size": 9.3}, "CCSD(T) against ωB97M-V": {"on_each_member's_sign": {"agree": 3, "disagree": 0}, "on_each_pair's_order": {"agree": 2, "disagree": 0, "too_close_to_tell": 1}, "mean_difference": 4.0, "mean_absolute_difference_as_percent_of_the_mean_size": 10.3, "mean_absolute_difference_in_changes_between_members_as_percent_of_their_mean_size": 11.2}, "ωB97M-V in C-PCM against ωB97M-V": {"on_each_member's_sign": {"agree": 3, "disagree": 0}, "on_each_pair's_order": {"agree": 2, "disagree": 0, "too_close_to_tell": 1}, "mean_difference": 6.83, "mean_absolute_difference_as_percent_of_the_mean_size": 17.6, "mean_absolute_difference_in_changes_between_members_as_percent_of_their_mean_size": 3.7}}}]}